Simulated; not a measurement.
{"formula": "Hg2O(NO3)", "space_group": "P2_1/c", "property": "band gap under pressure", "method": {"name": "r²SCAN+rVV10, from cells of slightly less and more volume with the shape and atoms relaxed, at 0 K", "program": "dft", "known_error": "In our tests of r²SCAN on nine mostly stiff crystals without moments, the gap's dE/d ln V was on average 1.0 eV from the measured one and its dE/dP 7 meV per GPa, though a soft crystal's error per GPa can be many times that."}, "notes": ["Its molecules, chains or layers are only weakly bound to one another, so the modulus, and any slope per GPa, is rough.", "The slopes leave out spin–orbit coupling, which can change them.", "The remaining notes are on the crystal's structure and ground state.", "The gap in r²SCAN+rVV10 is typically 20 to 30% too narrow, by our tests."], "values": {"gap_slope_with_pressure_meV_per_GPa": -42.3, "gap_slope_with_log_volume_eV": 1.59, "least_direct_gap_slope_with_log_volume_eV": 1.59, "hydrostatic_bulk_modulus_GPa": 37.6}, "structure": {"cell": {"a": 5.532, "b": 6.649, "c": 11.378, "beta": 101.06}, "sites": [["Hg", "4e", 0.0029, 0.1846, 0.2605], ["Hg", "4e", 0.3249, 0.5179, 0.5564], ["N", "4e", 0.4476, 0.0263, 0.6363], ["O", "4e", 0.0153, 0.5539, 0.6453], ["O", "4e", 0.2396, 0.1041, 0.6024], ["O", "4e", 0.3658, 0.5946, 0.8953], ["O", "4e", 0.4673, 0.6265, 0.2047]], "relaxed_in": "r²SCAN+rVV10", "starting_structure": "a calculated one from the Materials Project"}, "ground_state": {"method": "r²SCAN+rVV10", "program": "dft", "energy_above_hull_meV_per_atom": 0, "band_gap_eV": 1.81, "band_gap_with_spin_orbit_eV": 1.83, "magnetic_order": "none"}, "notes_on_the_results": {"notes": ["With 2% less and more volume (steps of 0.02 in ln V), and the shape and atoms relaxed, the pressure changes by +0.80 and −0.70 GPa, which is a bulk modulus of 37.6 GPa. Each 1% of volume changes a by 0.22%, b by 0.07% and c by 0.56%, and the angles too.", "The r²SCAN+rVV10 gap changes by −28 meV when squeezed and by +36 meV when stretched, so dE/d ln V is 1.59 eV and dE/dP is −42.3 meV per GPa.", "The gap stays direct, so the least direct gap has nearly the same slope."]}, "run_times": {"this_property": ["r²SCAN+rVV10 relaxation in a fixed cell, 7 runs (28 atoms, 108 k-points): from 17 s (1 step) to 60 s (5 steps) on 16 vCPUs (AMD EPYC), summing to 4.4 min.", "r²SCAN+rVV10 single point with band energies, 3 runs (28 atoms, 24 k-points, bands at 34 k-points): 8 to 16 s each on 16 vCPUs (AMD EPYC), summing to 33 s.", "Together these used 79 vCPU-minutes."]}}